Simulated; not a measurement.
{"material": "HfO2 with Sc on 6.25% of the cation sites and compensating vacancies on 1.56% of the O sites, as a (001) film at +3% biaxial strain", "series": ["Fluorite oxides with 2 Sc on cation sites and 1 anion vacancy, in a cell of 32 formula units, as a (001) film at +3% strain: the host changes", "HfO2 with 2 X on cation sites and 1 anion vacancy, in a cell of 32 formula units, as a (001) film at +3% strain: the element X changes", "HfO2 with 2 Sc on cation sites and 1 anion vacancy, in a cell of 32 formula units, as a (001) film: the strain changes"], "method": "Plane-wave PAW DFT in our DFT code, with static nuclei, in a neutral periodic cell of 32 formula units, Hf30Sc2O63. Structures were searched with the learned potential PET-MAD, which also proposed the steps, and relaxed on r²SCAN+rVV10's forces at the k-point (¼, ¼, ¼). Values in r²SCAN, PBEsol and LDA are each relaxed again in that functional, on its own lattice, and HSE06's are single points on the r²SCAN+rVV10 structures. Energies, gaps and charges are taken on four k-points that include Γ, after a search for lower electronic states, which also tries spin in the main method, and in the others if the gap is narrow. A gap is between the last filled and the first empty level there, a defect's included. The smooth cutoff is centred at 570 eV, or 510 eV in HSE06. The film is a bulk cell with no surfaces, whose plane is held at this strain from the same composition's stress-free polar phase (positive is tensile). It can stretch and shear out of that plane. The polar phase's long axis is a, its polar and spacer layers alternate along b, and its polar axis is c. Space groups are those of the pure oxides. Each phase was tested for a plateau by relaxing its atoms further, towards 0.001 eV/Å, and then its cell if they moved, and any fall of over 0.5 meV per formula unit was kept. The cations are in one fixed quasi-random arrangement. Coordinations are Hoppe's effective ones, with their weighted bond lengths. PET-MAD tried each compensating vacancy or guest anion on each site in turn, separately in each stress-free phase. The search for the tetragonal phase leans against forms in which Hf and Zr lose their eighth bond, and of two searches for a sevenfold phase, one that keeps it whole is preferred to one that half collapses. Each rival phase is clamped to the same plane, in the lowest of the orientations that fit it best. The polar phase has the film's named orientation, and is listed again in its own lowest one, which is the fair match for its rivals. Lattices are in the first one's axes. The orientations that are tried follow the pure phase's shape and symmetry, so with dopants or vacancies an untried one can lie lower. The other methods keep the main one's orientations, which needn't be their lowest, as the functionals differ in how far they favour a denser one. A phase that wasn't found may last in an orientation that fits less well. Two cells' levels are lined up by the mean electrostatic potential at their O atoms. There is no vibrational, surface or interface energy.", "known_errors": ["The checks against measurements give mean differences, for r²SCAN+rVV10 unless another method is named. Our marks were set beforehand. A value's is in brackets, and changes between compositions or stresses have to be within 50% of their size, with 80% going the right way.", "The polar phase's lattice constants, against measured ones of HfO2 with Ce, Y or Zr and of ZrO2: 0.6% off on 16 values (mark 1%). This met our marks.", "The HSE06 gap, against a film of Hf0.5Zr0.5O2: 6% too high on 1 value (mark 10%). This met our marks.", "The tetragonal phase's energy over the monoclinic's at 0 K, against the heats of that change in hot HfO2 and ZrO2: 28% too high on 2 values (mark 30%); the change is 98% off. This missed our marks.", "Whether the dopants with which one lab found a high remanent polarisation (Y, La, Sr, Ba, Nd, Sm and Er) favour polar over monoclinic HfO2, at 6.25%, more than those with a low one (Al, Ga, In, Mg, Co and Ni): 42 of 42 pairs go the right way. This met our marks. The order within either group wasn't tested.", "Which way HfO2's phases move with more Y, Sr, Ba, Mg or Ce, against experiment: 5 of 6 go the right way. This met our marks. The wrong one is Mg's.", "Other dopants weren't checked, nor the effects of vacancies or strain.", "VASP's r²SCAN+rVV10 differs by 6% on 23 energies (of 36 meV per formula unit on average).", "In undoped crystals, on 33 energies (of 47 meV per formula unit on average), the differences from the RPA are 6% for r²SCAN+rVV10, 33% for r²SCAN, 13% for PBEsol, 35% for LDA and 50% for HSE06.", "A doped cell's stress-free phases are searched twice, the second time harder. So a lower form may remain.", "Another quasi-random arrangement of the dopants changed 84 energies between phases by 24% on average, and 28 meV per formula unit at most."], "energy_over_the_polar_phase_meV_per_formula_unit": {"monoclinic (P2₁/c)": {"r²SCAN+rVV10": -112.5, "r²SCAN": -125.4, "PBEsol": -124.7, "LDA": -118.7, "HSE06": -126.3, "methods_agree_on_the_sign": "yes"}, "antipolar orthorhombic (Pbca)": {"r²SCAN+rVV10": -32.3, "r²SCAN": -22.9, "PBEsol": -28.5, "LDA": -35.3, "HSE06": -16.8, "methods_agree_on_the_sign": "yes"}, "best-oriented polar": {"r²SCAN+rVV10": -26.9, "r²SCAN": -26.6, "PBEsol": -24.2, "LDA": -24.5, "HSE06": -22.9, "methods_agree_on_the_sign": "yes"}}, "lowest_of_these": {"r²SCAN+rVV10": "monoclinic", "r²SCAN": "monoclinic", "PBEsol": "monoclinic", "LDA": "monoclinic", "HSE06": "monoclinic"}, "changes": {"from": "HfO2 with Sc on 6.25% of the cation sites and compensating vacancies on 1.56% of the O sites, as a (001) film at 0% biaxial strain", "the monoclinic (P2₁/c) phase's energy over that of the polar phase in the film's named orientation, in meV per formula unit": {"r²SCAN+rVV10": -73.6, "r²SCAN": -72.6, "PBEsol": -71.4, "LDA": -75.1, "HSE06": -68.4, "methods_agree_on_the_sign": "yes"}, "the antipolar orthorhombic (Pbca) phase's energy over that of the polar phase in the film's named orientation, in meV per formula unit": {"r²SCAN+rVV10": -18.1, "r²SCAN": -12.1, "PBEsol": -16.8, "LDA": -21.8, "HSE06": -6.3, "methods_agree_on_the_sign": "yes"}, "the best-oriented polar phase's energy over that of the polar phase in the film's named orientation, in meV per formula unit": {"r²SCAN+rVV10": -26.9, "r²SCAN": -26.6, "PBEsol": -24.2, "LDA": -24.5, "HSE06": -22.9, "methods_agree_on_the_sign": "yes"}, "the polar phase's gap, in eV": {"r²SCAN+rVV10": 0.04, "r²SCAN": 0.08, "PBEsol": 0.06, "LDA": 0.02, "HSE06": 0.04, "methods_agree_on_the_sign": "too close to tell"}, "the polar phase's last filled and first empty levels, in eV": {"HSE06": [-0.07, -0.03]}}, "phases": {"polar orthorhombic (Pca2₁)": {"search": "PET-MAD relaxed 17 starts, of which 17 kept this phase, and r²SCAN+rVV10 refined 1.", "r²SCAN+rVV10": {"a_b_c_A": [5.381, 5.169, 4.975], "angles_deg": [89.9, 89.9, 90.0], "volume_per_cation_site_A3": 34.6, "by_element": {"Sc": {"coordination": 5.8, "bond_A": 2.145, "bader_charge_e": 2.12}, "Hf": {"coordination": 6.4, "bond_A": 2.141, "bader_charge_e": 2.73}, "O": {"coordination": 3.3, "bond_A": 2.142, "bader_charge_e": -1.37}}, "mean_anion_shifts_from_fluorite_A": {"tetragonal_along_a": 0.384, "polar_along_c": 0.236, "antipolar_along_c": 0.258}, "mean_stress_in_the_plane_GPa": 11.7, "rms_shift_from_the_pure_phase_A": 0.11}, "r²SCAN": {"a_b_c_A": [5.397, 5.181, 4.998], "angles_deg": [89.9, 89.9, 90.0]}, "PBEsol": {"a_b_c_A": [5.378, 5.168, 4.971], "angles_deg": [89.8, 89.8, 90.0]}, "LDA": {"a_b_c_A": [5.329, 5.126, 4.917], "angles_deg": [89.8, 89.8, 90.0]}, "gap_eV": {"r²SCAN+rVV10": 3.93, "r²SCAN": 4.07, "PBEsol": 3.58, "LDA": 3.48, "HSE06": 5.1}, "lowest_sites_found": [{"what": "anion vacancy", "bonded_sites": ["Hf", "Hf", "Sc"], "nearest_dopant_A": 2.1}]}, "monoclinic (P2₁/c)": {"search": "PET-MAD relaxed 18 starts, of which 18 kept this phase, and r²SCAN+rVV10 refined 2.", "r²SCAN+rVV10": {"a_b_c_A": [5.381, 5.169, 5.078], "angles_deg": [90.2, 99.6, 90.0], "volume_per_cation_site_A3": 34.81, "by_element": {"Sc": {"coordination": 6.0, "bond_A": 2.13, "bader_charge_e": 2.11}, "Hf": {"coordination": 6.6, "bond_A": 2.128, "bader_charge_e": 2.72}, "O": {"coordination": 3.4, "bond_A": 2.13, "bader_charge_e": -1.36}}, "mean_stress_in_the_plane_GPa": 4.1}, "r²SCAN": {"a_b_c_A": [5.397, 5.181, 5.092], "angles_deg": [90.2, 99.7, 90.0]}, "PBEsol": {"a_b_c_A": [5.378, 5.168, 5.078], "angles_deg": [90.2, 99.9, 90.0]}, "LDA": {"a_b_c_A": [5.329, 5.126, 5.033], "angles_deg": [90.2, 99.9, 90.0]}, "gap_eV": {"r²SCAN+rVV10": 4.05, "r²SCAN": 4.14, "PBEsol": 3.67, "LDA": 3.6, "HSE06": 5.23}, "last_filled_and_first_empty_levels'_shifts_from_the_polar_phase_eV": {"HSE06": [0.08, 0.21]}, "lowest_sites_found": [{"what": "anion vacancy", "bonded_sites": ["Hf", "Hf", "Sc"], "nearest_dopant_A": 2.1}]}, "antipolar orthorhombic (Pbca)": {"search": "PET-MAD relaxed 17 starts, of which 17 kept this phase, and r²SCAN+rVV10 refined 1.", "r²SCAN+rVV10": {"a_b_c_A": [5.381, 5.169, 4.88], "angles_deg": [90.2, 89.6, 90.0], "volume_per_cation_site_A3": 33.93, "by_element": {"Sc": {"coordination": 6.2, "bond_A": 2.166, "bader_charge_e": 2.12}, "Hf": {"coordination": 6.7, "bond_A": 2.149, "bader_charge_e": 2.73}, "O": {"coordination": 3.4, "bond_A": 2.148, "bader_charge_e": -1.37}}, "mean_stress_in_the_plane_GPa": 10.9}, "r²SCAN": {"a_b_c_A": [5.397, 5.181, 4.898], "angles_deg": [90.2, 89.6, 90.0]}, "PBEsol": {"a_b_c_A": [5.378, 5.168, 4.878], "angles_deg": [90.2, 89.6, 90.0]}, "LDA": {"a_b_c_A": [5.329, 5.126, 4.832], "angles_deg": [90.2, 89.6, 90.0]}, "gap_eV": {"r²SCAN+rVV10": 4.0, "r²SCAN": 4.18, "PBEsol": 3.62, "LDA": 3.52, "HSE06": 5.19}, "last_filled_and_first_empty_levels'_shifts_from_the_polar_phase_eV": {"HSE06": [-0.01, 0.07]}, "lowest_sites_found": [{"what": "anion vacancy", "bonded_sites": ["Hf", "Hf", "Sc"], "nearest_dopant_A": 2.0}]}, "tetragonal (P4₂/nmc)": {"search": "PET-MAD relaxed 1 start, of which 0 kept this phase, and r²SCAN+rVV10 refined 1.", "not_found": "In r²SCAN+rVV10 it relaxed to a structure nearer to the polar phase. It ended 0.35 Å rms from the pure polar phase, with 7 atoms over 0.7 Å from its sites, and 49% of the way to the tetragonal phase. That end lies at +4.0 meV per formula unit from the polar phase."}, "non-polar orthorhombic (Pbcn)": {"search": "PET-MAD relaxed 2 starts, of which 0 kept this phase, and r²SCAN+rVV10 refined 1.", "not_found": "In r²SCAN+rVV10 it relaxed to a structure nearer to the polar phase. It ended 0.10 Å rms from the pure polar phase, with 0 atoms over 0.7 Å from its sites, and 13% of the way to the Pbcn phase. That end lies at -26.9 meV per formula unit from the polar phase."}, "best-oriented polar": {"search": "PET-MAD relaxed 18 starts, of which 18 kept this phase, and r²SCAN+rVV10 refined 1.", "r²SCAN+rVV10": {"a_b_c_A": [5.381, 5.169, 4.932], "angles_deg": [89.8, 90.3, 90.0], "volume_per_cation_site_A3": 34.29, "by_element": {"Sc": {"coordination": 5.9, "bond_A": 2.146, "bader_charge_e": 2.12}, "Hf": {"coordination": 6.5, "bond_A": 2.137, "bader_charge_e": 2.73}, "O": {"coordination": 3.3, "bond_A": 2.138, "bader_charge_e": -1.37}}, "mean_stress_in_the_plane_GPa": 8.9}, "r²SCAN": {"a_b_c_A": [5.397, 5.181, 4.953], "angles_deg": [89.9, 90.3, 90.0]}, "PBEsol": {"a_b_c_A": [5.378, 5.168, 4.929], "angles_deg": [89.8, 90.3, 90.0]}, "LDA": {"a_b_c_A": [5.329, 5.126, 4.879], "angles_deg": [89.8, 90.3, 90.0]}, "gap_eV": {"r²SCAN+rVV10": 3.98, "r²SCAN": 4.11, "PBEsol": 3.62, "LDA": 3.52, "HSE06": 5.16}, "last_filled_and_first_empty_levels'_shifts_from_the_polar_phase_eV": {"HSE06": [-0.01, 0.04]}}}, "r²SCAN+rVV10_structure_of_the_polar_phase": {"cell_A": [[10.762, 0.0, 0.0], [0.0, 10.339, 0.0], [0.024, 0.025, 9.95]], "fractional_positions": {"Sc": "0.0157 0.0028 0.0036; 0.2202 0.5299 0.2631", "Hf": "0.0153 0.0084 0.4980; 0.9862 0.2447 0.2464; 0.9830 0.2422 0.7515; 0.0180 0.5066 0.0031; 0.0166 0.5047 0.5033; 0.9826 0.7454 0.2472; 0.9837 0.7430 0.7535; 0.2306 0.0081 0.2517; 0.2297 0.0017 0.7469; 0.2581 0.2300 0.9789; 0.2659 0.2435 0.4978; 0.2354 0.5062 0.7503; 0.2648 0.7436 0.9999; 0.2661 0.7448 0.5025; 0.5154 0.0069 0.0021; 0.5180 0.0032 0.5026; 0.5023 0.2352 0.2568; 0.4864 0.2429 0.7488; 0.5129 0.5076 0.9973; 0.5129 0.5082 0.4960; 0.4822 0.7428 0.2487; 0.4848 0.7424 0.7503; 0.7403 0.0055 0.2498; 0.7350 0.0080 0.7526; 0.7675 0.2441 0.0005; 0.7690 0.2437 0.5004; 0.7335 0.5102 0.2489; 0.7336 0.5076 0.7488; 0.7666 0.7424 0.9974; 0.7680 0.7438 0.5014", "O": "0.1478 0.1485 0.1250; 0.1104 0.1424 0.3726; 0.1409 0.1386 0.6210; 0.1134 0.1415 0.8705; 0.0781 0.4065 0.1752; 0.1800 0.4075 0.4293; 0.0682 0.4064 0.6792; 0.1842 0.4055 0.9284; 0.1319 0.6530 0.1248; 0.1061 0.6451 0.3778; 0.1430 0.6388 0.6251; 0.1100 0.6362 0.8740; 0.0678 0.9119 0.1841; 0.1842 0.9104 0.4290; 0.0673 0.9047 0.6738; 0.1817 0.9034 0.9221; 0.3935 0.1417 0.1164; 0.3636 0.1117 0.3674; 0.3945 0.1142 0.6181; 0.3603 0.1020 0.8672; 0.4245 0.3492 0.4087; 0.3184 0.3421 0.6742; 0.4249 0.3449 0.9251; 0.3871 0.6097 0.1229; 0.3590 0.6179 0.3748; 0.3913 0.6091 0.6238; 0.3596 0.6116 0.8725; 0.3205 0.8510 0.1723; 0.4330 0.8447 0.4266; 0.3207 0.8433 0.6761; 0.4340 0.8426 0.9274; 0.6451 0.1397 0.1274; 0.6169 0.1373 0.3789; 0.6434 0.1411 0.6269; 0.6065 0.1404 0.8770; 0.5591 0.4042 0.1715; 0.6771 0.4018 0.4202; 0.5671 0.4053 0.6708; 0.6789 0.4058 0.9232; 0.6375 0.6404 0.1220; 0.6073 0.6384 0.3711; 0.6403 0.6390 0.6209; 0.6101 0.6402 0.8716; 0.5660 0.9122 0.1801; 0.6841 0.9058 0.4268; 0.5687 0.9067 0.6774; 0.6802 0.9089 0.9293; 0.8915 0.1135 0.1229; 0.8627 0.1100 0.3736; 0.8920 0.1105 0.6229; 0.8554 0.1167 0.8699; 0.8189 0.3471 0.1758; 0.9315 0.3442 0.4248; 0.8197 0.3460 0.6739; 0.9329 0.3445 0.9275; 0.8874 0.6082 0.1230; 0.8569 0.6102 0.3728; 0.8917 0.6118 0.6236; 0.8583 0.6082 0.8723; 0.8172 0.8416 0.1753; 0.9316 0.8446 0.4258; 0.8175 0.8435 0.6782; 0.9297 0.8400 0.9271"}}, "run_times": ["one phase's search with PET-MAD, and its r²SCAN+rVV10 relaxations in our DFT code, 5 runs (95 atoms): 493 to 1,087 s each on 4 vCPUs (AMD EPYC).", "one phase's search with PET-MAD, and its r²SCAN+rVV10 relaxations in our DFT code, 5 runs (95 atoms): 920 to 1,996 s each on 8 vCPUs (AMD EPYC).", "tighter r²SCAN+rVV10 relaxations of the phases in our DFT code, 5 runs (95 atoms): 61 to 164 s each on 8 vCPUs (AMD EPYC 9755, Intel Xeon).", "one phase's r²SCAN+rVV10 relaxations in our DFT code as a clamped film, with starts and steps from PET-MAD, 6 runs (95 atoms): 206 to 419 s each on 8 vCPUs (AMD EPYC 9755).", "r²SCAN+rVV10 single points in our DFT code, with a search for lower electronic states and Bader charges (95 atoms): 2,351 s on 8 vCPUs (AMD EPYC 9755).", "the phases, bands and saddle relaxed again in r²SCAN, in our DFT code, with steps from PET-MAD (95 atoms): 2,661 s on 8 vCPUs (AMD EPYC 9755).", "tighter r²SCAN relaxations of the phases in our DFT code (95 atoms): 329 s on 8 vCPUs (Intel Xeon 6975P-C).", "r²SCAN single points in our DFT code, with a search for lower electronic states (95 atoms): 783 s on 8 vCPUs (AMD EPYC 9755).", "the phases, bands and saddle relaxed again in PBEsol, in our DFT code, with steps from PET-MAD (95 atoms): 2,049 s on 8 vCPUs (AMD EPYC 9755).", "tighter PBEsol relaxations of the phases in our DFT code (95 atoms): 199 s on 8 vCPUs (AMD EPYC 9755).", "PBEsol single points in our DFT code, with a search for lower electronic states (95 atoms): 241 s on 8 vCPUs (AMD EPYC 9755).", "the phases, bands and saddle relaxed again in LDA, in our DFT code, with steps from PET-MAD (95 atoms): 2,145 s on 8 vCPUs (AMD EPYC 9755).", "tighter LDA relaxations of the phases in our DFT code (95 atoms): 179 s on 8 vCPUs (AMD EPYC 9755).", "LDA single points in our DFT code, with a search for lower electronic states (95 atoms): 192 s on 8 vCPUs (AMD EPYC 9755).", "HSE06 single points in our DFT code, with a search for lower electronic states (95 atoms): 64 s on one H100."]}